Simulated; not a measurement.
{"series": "Mg in place of the Ga on the dangling bonds in a stack of Al₂O₃ on cation-terminated In₀.₅Ga₀.₅As(001)", "what_changes": "the site", "about": "These values are gathered from the members' own records, and the series may have further members that aren't given here. A pair of members is compared in the methods that have both. The methods disagree on it if two put it in opposite orders, each by more than any stated margin, and it's otherwise too close to tell if one is within that margin. Signs are counted likewise. A percentage is null where the mean size is within the margin. Agreement between methods doesn't show that they're right.", "quantities": [{"quantity": "the energy that passivation takes up, in eV, with atoms exchanged with their elements and the Fermi level at mid-gap in In₀.₅Ga₀.₅As", "methods_and_checks": ["Plane-wave PAW DFT, with waves that fade out about a cutoff of 510 eV and end at 561, the one k-point (¼, ¼, ¼) and 0.01 eV of Gaussian smearing. The meta-GGA r²SCAN and the screened hybrid HSE06 each relaxed all the atoms, at a fixed lattice. The learned potential PET-MAD proposed the forms. Each defect is in its lowest held charge, and a group such as OH is whole unless a note says otherwise. A layer's band edges are calculated apart, in the same functional on a k-mesh, and lined up by the potential at its inner atoms. They are the bulk material's, and lack a thin layer's confinement, though a monolayer's are those of the lone sheet. A crystal's have r²SCAN's shift from spin–orbit coupling, which nothing else has, and a glass's lie in the tails of its bands. Against 10 measured activation energies of H₂'s reaction with dangling bonds and of the H's loss, with zero-point terms, HSE06 was 0.35 eV off on average (16% of their size). That missed our marks, but beat predicting no change between like cases. The others' mean misses were: HISS 0.36 eV (17%), r²SCAN 0.39 eV (18%). At the Si and Ge of a channel, its barriers counted from H₂ in the gas were on average 0.33 eV too low (21%), and its energies to free an H atom 0.48 eV too high (18%). Some of the measured barriers count from H₂ dissolved in the oxide, which could move that first error by 0.1 eV (6%) either way. Those are all in Si, SiGe, SiC or SiO₂, and no other material's, passivant's or step's energy was checked. r²SCAN's anharmonic X–H stretches were on average 2.6% from 12 measured ones, some of them on free surfaces. That failed our check, as it did no better between like cases than predicting no change. Against 10 measured levels of dangling bonds at Si and SiC under SiO₂, HSE06 was 0.58 eV off on average (28% of the gap). That failed our check, as it did no better between like cases than predicting no change. On Si its +1/0 levels were on average 0.31 eV too low (28%), and its 0/−1 levels 0.13 eV too high (12%). On SiC those of a C adatom over a second-layer C, which may not be the measured centre, were 2.01 eV too high (62%). Against 46 measured levels of main-group defects in bulk crystals, placed in the middle of such stacks' channels, HSE06 gave a value for 43, and was 0.13 eV off on average (7% of the gap). That missed our marks, but beat predicting no change between like cases. Against 24 measured levels of transition metals placed likewise, HSE06 was 0.18 eV off on average (13% of the gap). That passed our check. Against 9 measured levels in insulators, which are less surely assigned, HSE06 gave a value for 7, and was 0.54 eV off on average (8% of the insulator's calculated gap), mostly too low. That missed our marks, but beat predicting no change between like cases. Against 36 measured valence offsets at insulators, HSE06 was 0.73 eV off on average (36% of their size), mostly too low. That missed our marks, but beat predicting no change between like cases. HSE06's isotropic hyperfine couplings were a median of 22% from 9 measured ones. That missed our marks, but beat predicting no change between like cases. For Al₂O₃ on cation-terminated In₀.₅Ga₀.₅As(001), the HSE06 barrier for holes from In₀.₅Ga₀.₅As into amorphous Al₂O₃, as a mean over its interfaces, is 0.50 eV (19%) under one laboratory's measurement. For Al₂O₃ on cation-terminated In₀.₅Ga₀.₅As(001), the HSE06 barrier for electrons from the valence edge of In₀.₅Ga₀.₅As into amorphous Al₂O₃, as a mean over its interfaces, is 0.08 eV (2%) under the median of 2 laboratories' measurements. On Al₂O₃ on cation-terminated In₀.₅Ga₀.₅As(001): The disorder of so small a cell leaves a built-in field of about 0.5 V/nm in the film, in HSE06, which shifts its levels with depth."], "members": [{"member": "a dangling bond on Ga, backed by two As and one O, at H114, 0.4 Å into the In₀.₅Ga₀.₅As from interface 1, the upper cation-terminated (001) face of In₀.₅Ga₀.₅As under Al₂O₃", "note": "At mid-gap HSE06 has the charge +1 when bare, and 0 with the passivant.", "HSE06": -1.34, "HISS": -1.56, "r²SCAN": -1.49}, {"member": "a dangling bond on Ga, backed by two As and one O, at H122, 0.3 Å into the In₀.₅Ga₀.₅As from interface 2, the lower cation-terminated (001) face of In₀.₅Ga₀.₅As under Al₂O₃", "note": "At mid-gap HSE06 has the charge +1 when bare, and 0 with the passivant. With the passivant: In HSE06's charge 0 every held start rebonded, so that the defect left the site at which it was made, or spread into the glass.", "HSE06": -1.33, "HISS": -1.5, "r²SCAN": -1.48}], "agreement": {"margin": 0.05, "all methods": {"on_each_member's_sign": {"agree": 2, "disagree": 0}, "on_each_pair's_order": {"agree": 0, "disagree": 0, "too_close_to_tell": 1}}, "HISS against HSE06": {"on_each_member's_sign": {"agree": 2, "disagree": 0}, "on_each_pair's_order": {"agree": 0, "disagree": 0, "too_close_to_tell": 1}, "mean_difference": -0.195, "mean_absolute_difference_as_percent_of_the_mean_size": 14.6, "mean_absolute_difference_in_changes_between_members_as_percent_of_their_mean_size": null}, "r²SCAN against HSE06": {"on_each_member's_sign": {"agree": 2, "disagree": 0}, "on_each_pair's_order": {"agree": 0, "disagree": 0, "too_close_to_tell": 1}, "mean_difference": -0.15, "mean_absolute_difference_as_percent_of_the_mean_size": 11.2, "mean_absolute_difference_in_changes_between_members_as_percent_of_their_mean_size": null}}}]}